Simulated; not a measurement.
{"formula": "CrVAsO6", "space_group": "P4_2nm", "property": "lattice thermal conductivity", "of": {"temperature_K": 600}, "method": {"name": "the phonons' Boltzmann equation with three-phonon, four-phonon and isotope scattering but none by spins, and wave-like tunnelling between branches, on forces from r²SCAN+U", "program": "The DFT code, phono3py 4.13 and FourPhonon 1.3, with our own scripts for the force constants", "known_error": "In our test of r²SCAN near 300 K on 44 crystals that are bonded in three dimensions, it lay typically 13% above single crystals' measured values and 50% above polycrystals', and one in ten was off by a factor of 2. None of those was a metal or a magnet, or held hydrogen."}, "notes": ["The conductivity is a mean over directions, for the perfect lattice as it is at 0 K, whether or not that survives to this temperature.", "The force constants were fitted to the forces in 78 randomly displaced supercells, with Born charges found by perturbation theory with PBEsol+U, on the crystal as relaxed in that, with a U of 2.8 eV on Cr and 2.4 eV on V.", "The forces are those of the antiferromagnetic state that was calculated, at 0 K. Heat that the spins carry is left out, and so is their scattering of phonons. That scattering would lower the lattice's part, above all where the spins are disordered. In our test at 300 K, MnF₂, MnO and MnTe, and NiO and Fe₂O₃ with a U, came out at 0.7 to 1.4 times their measured conductivities, but Cr₂O₃ at 3.4 times.", "The strongest bonds set the cubic forces' share, which says little of a loosely held atom.", "The carriers' medians are weighted by the heat that each mode carries, and that of the free path needn't be the product of the other two. These medians follow whichever modes still carry the heat, so more scattering can raise them.", "Branches are counted from the lowest at each wavevector.", "The phonons' mesh has 405 wavevectors, and a listed mode's share of the heat is that of all its equivalent wavevectors together. The modes nearest Γ also stand for the longer waves that the mesh misses, so their shares, and those of the lowest frequencies, depend on the mesh.", "Tunnelling between branches is in the conductivity, and is left out of the shares of the heat and of the medians.", "The crystal is taken as perfectly ordered, and any mixing of its elements on one kind of site, as in a solid solution, would usually lower the conductivity, and greatly if their masses differ widely.", "An element's sites are numbered in the order in which the structure lists them.", "The heat capacity and the diffusivity too are the vibrations' alone.", "Wavevectors q are in the reciprocal axes of the conventional cell.", "The remaining notes are on the crystal's structure and ground state.", "In our tests on oxides, the gap in r²SCAN with a U missed measured ones by 0.5 eV on average, and was about as often too wide as too narrow.", "r²SCAN+U can choose the wrong magnetic order, or give one to a crystal that really has none."], "structure": {"cell": {"a": 4.441, "c": 8.74}, "sites": [["Cr", "2a", 0, 0, 0], ["V", "2a", 0, 0, 0.3309], ["As", "2a", 0, 0, 0.6642], ["O", "4c", 0.1883, 0.1883, 0.503], ["O", "4c", 0.1944, 0.1944, 0.8217], ["O", "4c", 0.2077, 0.2077, 0.1662]], "relaxed_in": "r²SCAN+U (U = 1 eV on Cr and 1 eV on V)", "starting_structure": "a calculated one from the Alexandria database"}, "values": {"conductivity_W_per_m_K": 11, "conductivity_by_axis_W_per_m_K": {"a": 10, "b": 10, "c": 13}, "isotopically_pure_conductivity_W_per_m_K": 11, "conductivity_in_100_nm_grains_W_per_m_K": 7.8, "conductivity_by_axis_within_one_100_nm_grain_W_per_m_K": {"a": 7.5, "b": 7.5, "c": 8.4}, "frequency_below_which_heat_is_carried_in_100_nm_grains_cm-1": {"50%": 135, "90%": 335}, "percent_of_heat_by_the_lowest_three_branches_in_100_nm_grains": 58, "lattice_thermal_diffusivity_mm2_per_s": 2.9, "isochoric_heat_capacity_MJ_per_m3_K": 3.9, "heat_carriers": {"median_free_path_nm": 34, "median_speed_km_per_s": 4.8, "median_lifetime_ps": 5.6, "percent_of_heat_capacity_that_carries_half_the_heat": 0.71}, "frequency_below_which_heat_is_carried_cm-1": {"50%": 102, "90%": 288}, "percent_of_heat_by_frequency_cm-1": {"0 to 50": 13, "50 to 100": 31, "100 to 150": 25, "150 to 200": 12, "200 to 250": 5, "250 to 300": 5, "300 to 350": 3, "350 to 400": 3, "over 400": 3}, "percent_of_heat_by_branch": {"1": 32, "2": 18, "3": 20, "4": 4, "5": 6, "6": 2, "7 to 54": 18}, "modes_that_carry_the_most_heat": [{"branch": 3, "at": "q = (1/9, 0, 1/5)", "equivalent_wavevectors": 8, "frequency_cm-1": 102, "speed_km_per_s": 8.9, "lifetime_ps": 9.1, "percent_of_heat": 5.3}, {"branch": 1, "at": "q = (1/9, 0, 0)", "equivalent_wavevectors": 4, "frequency_cm-1": 44, "speed_km_per_s": 5.2, "lifetime_ps": 43, "percent_of_heat": 5.1}, {"branch": 3, "at": "q = (0, 0, 1/5)", "equivalent_wavevectors": 2, "frequency_cm-1": 74, "speed_km_per_s": 9.5, "lifetime_ps": 25, "percent_of_heat": 4.4}, {"branch": 3, "at": "q = (1/9, 0, 0)", "equivalent_wavevectors": 4, "frequency_cm-1": 66, "speed_km_per_s": 7.8, "lifetime_ps": 12, "percent_of_heat": 3.4}, {"branch": 1, "at": "q = (1/9, 1/9, 0)", "equivalent_wavevectors": 4, "frequency_cm-1": 42, "speed_km_per_s": 3.6, "lifetime_ps": 67, "percent_of_heat": 3.2}, {"branch": 1, "at": "q = (1/9, 0, 1/5)", "equivalent_wavevectors": 8, "frequency_cm-1": 53, "speed_km_per_s": 4.6, "lifetime_ps": 21, "percent_of_heat": 3.2}, {"branch": 1, "at": "q = (1/9, 1/9, 1/5)", "equivalent_wavevectors": 8, "frequency_cm-1": 58, "speed_km_per_s": 4.4, "lifetime_ps": 22, "percent_of_heat": 2.8}, {"branch": 1, "at": "q = (0, 0, 1/5)", "equivalent_wavevectors": 2, "frequency_cm-1": 40, "speed_km_per_s": 5.2, "lifetime_ps": 43, "percent_of_heat": 2.3}], "heat_capacity_weighted_anharmonic_linewidth_percent_of_frequency": 2.2, "cubic_forces_at_classical_thermal_displacements_percent_of_harmonic": 17, "four_phonon_percent_of_heat_carrying_phonons_scattering": 6, "tunnelling_percent_of_conductivity": 8}, "ground_state": {"method": "r²SCAN+U", "program": "dft", "energy_above_hull_meV_per_atom": 0, "magnetic_order": "antiferromagnetic"}, "notes_on_the_results": {"notes": ["The conductivity would be 6% higher without four-phonon scattering, and unchanged in the relaxation-time approximation.", "Our own correction for the longest sound waves, which phono3py's mesh samples poorly, gives 14% of the conductivity.", "The grains' walls are taken to scatter every phonon. The conductivity in grains includes 0.90 W/(m K) of tunnelling, which was calculated again with the walls' scattering added to the modes' widths. The values by axis within one grain include tunnelling.", "Tunnelling isn't calculated again for the mean values without four-phonon scattering and with one isotope of each element, but is held at 0.90 W/(m K).", "By the fitted force constants, the lowest optical mode at Γ is 150 cm⁻¹, moving the atoms mostly perpendicular to c, with 53% of its kinetic energy on As, 35% on V and 10% on O; and the lowest mode of the waves that double the cell, at Z, is 95 cm⁻¹, moving the atoms mostly perpendicular to c, with 31% of its kinetic energy on O (12% on O2 and 10% on O3), 31% on As, 20% on V and 19% on Cr. A mode can be low because its atoms are heavy, so these shares needn't show which atom is held most loosely.", "A separate calculation of its harmonic spectrum, by frozen waves, found no imaginary mode at its own wavevectors."]}, "run_times": {"this_property": ["Drawing of randomly displaced supercells: 2 s on 4 vCPUs (Intel Xeon).", "r²SCAN+U single point, 82 runs (spin-polarised): from 17 s (54 atoms, 12 k-points) to 3.1 min (90 atoms, 3×3×3 k-mesh) on 16 vCPUs (AMD EPYC), summing to 64 min.", "PBEsol+U single point, 5 runs (18 atoms, spin-polarised): from 9 s (36 k-points, light settings) to 40 s (216 k-points) on 4 vCPUs (AMD EPYC), summing to 88 s.", "PBEsol+U search for the lowest filling of the orbitals, 2 runs (18 atoms, 18 k-points, spin-polarised, light settings): 13 to 25 s each on 4 vCPUs (AMD EPYC).", "PBEsol+U relaxation (18 atoms, 75 k-points, spin-polarised, 5 steps): 12 s on 16 vCPUs (AMD EPYC).", "PBEsol+U single point with band energies (18 atoms, 216 k-points, bands at 86 k-points, spin-polarised): 26 s on 16 vCPUs (AMD EPYC).", "PBEsol+U single point with band energies (18 atoms, 216 k-points, bands at 12 k-points, spin-polarised): 35 s on 4 vCPUs (AMD EPYC).", "PBEsol+U DFPT permittivity and Born charges with their ground state (18 atoms, 128 k-points, further k-points of its own for the field's response, spin-polarised): 42 s on 16 vCPUs (AMD EPYC).", "phono3py and FourPhonon, phonon Boltzmann transport with three-phonon scattering and randomly sampled four-phonon processes, after a fit of force constants to given forces (18 atoms, 405 three-phonon q-points): 5.0 min on 16 vCPUs (Intel Xeon).", "Together these used 19 vCPU-hours."]}}